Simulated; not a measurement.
{"formula": "CsKMoSe4", "space_group": "P2_1/m", "property": "electric field gradients and quadrupole couplings", "method": {"name": "r²SCAN+rVV10", "program": "dft", "known_error": "In our tests on 74 crystals, 83 quadrupole couplings of various elements lay typically 10% from the measured ones, and within 25% four times in five, though small ones can be far off."}, "notes": ["The gradients are for atoms at rest. Vzz is the tensor's principal value of largest size. A coupling is the size of eQVzz/h, for the isotope's tabulated quadrupole moment Q (Stone, IAEA, INDC(NDS)-0833, 2021). A site's number counts its element's sites in the structure's order.", "The remaining notes are on the crystal's structure and ground state.", "The gap in r²SCAN+rVV10 is typically 20 to 30% too narrow, by our tests."], "caution": "Some of these results are doubtful; see the notes after them.", "values": {"sites": {"Cs": {"Vzz_1e21_V_per_m2": 2.0, "asymmetry": 0.82, "isotope": "133Cs", "quadrupole_coupling_size_MHz": 0.166, "highest_NQR_line_MHz": 0.033}, "K": {"Vzz_1e21_V_per_m2": 1.19, "asymmetry": 0.67, "Vzz_axis": "along b", "isotope": "39K", "quadrupole_coupling_size_MHz": 1.74, "highest_NQR_line_MHz": 0.932}, "Mo": {"Vzz_1e21_V_per_m2": 1.15, "asymmetry": 0.85, "isotope": "95Mo", "quadrupole_coupling_size_MHz": 0.612, "highest_NQR_line_MHz": 0.166}, "Se1": {"Vzz_1e21_V_per_m2": 4.88, "asymmetry": 0.36}, "Se2": {"Vzz_1e21_V_per_m2": 4.37, "asymmetry": 0.43}, "Se3": {"Vzz_1e21_V_per_m2": 2.66, "asymmetry": 0.97}}}, "structure": {"cell": {"a": 6.678, "b": 7.214, "c": 10.099, "beta": 107.34}, "sites": [["Cs", "2e", 0.2542, 0.25, 0.392], ["K", "2e", 0.6903, 0.25, 0.9859], ["Mo", "2e", 0.1221, 0.25, 0.7828], ["Se", "2e", 0.1978, 0.25, 0.0234], ["Se", "2e", 0.7643, 0.25, 0.675], ["Se", "4f", 0.271, 0.5078, 0.7147]], "relaxed_in": "r²SCAN+rVV10", "starting_structure": "a calculated one from the Alexandria database"}, "ground_state": {"method": "r²SCAN+rVV10", "program": "dft", "energy_above_hull_meV_per_atom": 2, "magnetic_order": "none"}, "notes_on_the_results": {"notes": ["Where the asymmetry is near 1, Vzz's sign and axis say little."]}, "run_times": {"this_property": ["r²SCAN+rVV10 single point with electric field gradients (14 atoms, 90 k-points): 9 s on 16 vCPUs (AMD EPYC)."]}}